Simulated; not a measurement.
{"series": "the band offsets of HfO₂/SiO₂ on Si(001) and of stacks of the same bonding, by the high-κ layer's share of Zr", "what_changes": "the high-κ layer's share of Zr", "about": "These values are gathered from the members' own records, and the series may have further members that aren't given here. A pair of members is compared in the methods that have both. The methods disagree on it if two put it in opposite orders, each by more than any stated margin, and it's otherwise too close to tell if one is within that margin. Signs are counted likewise. A percentage is null where the mean size is within the margin. Agreement between methods doesn't show that they're right.", "quantities": [{"quantity": "the barrier for holes at interface 1, in eV", "methods_and_checks": ["Plane-wave PAW DFT, with waves that fade out about a cutoff of 510 eV and end at 561, the one k-point (¼, ¼, ¼) and 0.01 eV of Gaussian smearing. The meta-GGA r²SCAN and the screened hybrid HSE06 each relaxed all the atoms, at a fixed lattice. A layer's band edges are calculated apart, in the same functional on a k-mesh, and lined up by the potential at its inner atoms. They are the bulk material's, and lack a thin layer's confinement, though a monolayer's are those of the lone sheet. A crystal's have r²SCAN's shift from spin–orbit coupling, which nothing else has, and a glass's lie in the tails of its bands. Against 36 measured valence offsets at insulators, HSE06 was 0.73 eV off on average (36% of their size), mostly too low. That missed our marks, but beat predicting no change between like cases. Against 21 measured barriers for electrons, counted from either edge of the channel, HSE06 was 0.62 eV off on average (19% of their size). That missed our marks, but beat predicting no change between like cases. Laboratories differ by over 1 eV on several of these pairs, and many samples have an interlayer that these stacks lack."], "members": [{"member": "0% (from Si into amorphous SiO₂)", "note": "This stack's HSE06 barrier for holes from Si into amorphous SiO₂, as a mean over its interfaces, is 0.61 eV (14%) under the median of 4 laboratories' measurements.", "HSE06": 3.95, "HISS": 4.44, "TASK": 3.73, "r²SCAN": 3.36}, {"member": "48% (from Si into amorphous SiO₂)", "note": "This stack's HSE06 barrier for holes from Si into amorphous SiO₂, as a mean over its interfaces, is 0.60 eV (13%) under the median of 4 laboratories' measurements.", "HSE06": 3.97, "HISS": 4.45, "TASK": 3.74, "r²SCAN": 3.37}, {"member": "100% (from Si into amorphous SiO₂)", "note": "This stack's HSE06 barrier for holes from Si into amorphous SiO₂, as a mean over its interfaces, is 0.61 eV (14%) under the median of 4 laboratories' measurements.", "HSE06": 3.96, "HISS": 4.45, "TASK": 3.74, "r²SCAN": 3.37}], "agreement": {"margin": 0.05, "HISS against HSE06": {"on_each_member's_sign": {"agree": 3, "disagree": 0}, "on_each_pair's_order": {"agree": 0, "disagree": 0, "too_close_to_tell": 3}, "mean_difference": 0.487, "mean_absolute_difference_as_percent_of_the_mean_size": 12.3, "mean_absolute_difference_in_changes_between_members_as_percent_of_their_mean_size": null}, "TASK against HSE06": {"on_each_member's_sign": {"agree": 3, "disagree": 0}, "on_each_pair's_order": {"agree": 0, "disagree": 0, "too_close_to_tell": 3}, "mean_difference": -0.223, "mean_absolute_difference_as_percent_of_the_mean_size": 5.6, "mean_absolute_difference_in_changes_between_members_as_percent_of_their_mean_size": null}, "r²SCAN against HSE06": {"on_each_member's_sign": {"agree": 3, "disagree": 0}, "on_each_pair's_order": {"agree": 0, "disagree": 0, "too_close_to_tell": 3}, "mean_difference": -0.593, "mean_absolute_difference_as_percent_of_the_mean_size": 15.0, "mean_absolute_difference_in_changes_between_members_as_percent_of_their_mean_size": null}}}, {"quantity": "the barrier for electrons at interface 1, in eV", "methods_and_checks": ["Plane-wave PAW DFT, with waves that fade out about a cutoff of 510 eV and end at 561, the one k-point (¼, ¼, ¼) and 0.01 eV of Gaussian smearing. The meta-GGA r²SCAN and the screened hybrid HSE06 each relaxed all the atoms, at a fixed lattice. A layer's band edges are calculated apart, in the same functional on a k-mesh, and lined up by the potential at its inner atoms. They are the bulk material's, and lack a thin layer's confinement, though a monolayer's are those of the lone sheet. A crystal's have r²SCAN's shift from spin–orbit coupling, which nothing else has, and a glass's lie in the tails of its bands. Against 36 measured valence offsets at insulators, HSE06 was 0.73 eV off on average (36% of their size), mostly too low. That missed our marks, but beat predicting no change between like cases. Against 21 measured barriers for electrons, counted from either edge of the channel, HSE06 was 0.62 eV off on average (19% of their size). That missed our marks, but beat predicting no change between like cases. Laboratories differ by over 1 eV on several of these pairs, and many samples have an interlayer that these stacks lack."], "members": [{"member": "0% (from Si into amorphous SiO₂)", "note": "This stack's HSE06 barrier for electrons from the valence edge of Si into amorphous SiO₂, as a mean over its interfaces, is 0.63 eV (15%) under the median of 2 laboratories' measurements.", "HSE06": 2.39, "HISS": 2.69, "TASK": 3.76, "r²SCAN": 2.24}, {"member": "48% (from Si into amorphous SiO₂)", "note": "This stack's HSE06 barrier for electrons from the valence edge of Si into amorphous SiO₂, as a mean over its interfaces, is 0.63 eV (15%) under the median of 2 laboratories' measurements.", "HSE06": 2.38, "HISS": 2.68, "TASK": 3.75, "r²SCAN": 2.23}, {"member": "100% (from Si into amorphous SiO₂)", "note": "This stack's HSE06 barrier for electrons from the valence edge of Si into amorphous SiO₂, as a mean over its interfaces, is 0.63 eV (15%) under the median of 2 laboratories' measurements.", "HSE06": 2.38, "HISS": 2.68, "TASK": 3.75, "r²SCAN": 2.23}], "agreement": {"margin": 0.05, "HISS against HSE06": {"on_each_member's_sign": {"agree": 3, "disagree": 0}, "on_each_pair's_order": {"agree": 0, "disagree": 0, "too_close_to_tell": 3}, "mean_difference": 0.3, "mean_absolute_difference_as_percent_of_the_mean_size": 12.6, "mean_absolute_difference_in_changes_between_members_as_percent_of_their_mean_size": null}, "TASK against HSE06": {"on_each_member's_sign": {"agree": 3, "disagree": 0}, "on_each_pair's_order": {"agree": 0, "disagree": 0, "too_close_to_tell": 3}, "mean_difference": 1.37, "mean_absolute_difference_as_percent_of_the_mean_size": 57.5, "mean_absolute_difference_in_changes_between_members_as_percent_of_their_mean_size": null}, "r²SCAN against HSE06": {"on_each_member's_sign": {"agree": 3, "disagree": 0}, "on_each_pair's_order": {"agree": 0, "disagree": 0, "too_close_to_tell": 3}, "mean_difference": -0.15, "mean_absolute_difference_as_percent_of_the_mean_size": 6.3, "mean_absolute_difference_in_changes_between_members_as_percent_of_their_mean_size": null}}}, {"quantity": "the barrier for holes at interface 4, in eV", "methods_and_checks": ["Plane-wave PAW DFT, with waves that fade out about a cutoff of 510 eV and end at 561, the one k-point (¼, ¼, ¼) and 0.01 eV of Gaussian smearing. The meta-GGA r²SCAN and the screened hybrid HSE06 each relaxed all the atoms, at a fixed lattice. A layer's band edges are calculated apart, in the same functional on a k-mesh, and lined up by the potential at its inner atoms. They are the bulk material's, and lack a thin layer's confinement, though a monolayer's are those of the lone sheet. A crystal's have r²SCAN's shift from spin–orbit coupling, which nothing else has, and a glass's lie in the tails of its bands. Against 36 measured valence offsets at insulators, HSE06 was 0.73 eV off on average (36% of their size), mostly too low. That missed our marks, but beat predicting no change between like cases. Against 21 measured barriers for electrons, counted from either edge of the channel, HSE06 was 0.62 eV off on average (19% of their size). That missed our marks, but beat predicting no change between like cases. Laboratories differ by over 1 eV on several of these pairs, and many samples have an interlayer that these stacks lack."], "members": [{"member": "0% (from Si into amorphous SiO₂)", "note": "This stack's HSE06 barrier for holes from Si into amorphous SiO₂, as a mean over its interfaces, is 0.61 eV (14%) under the median of 4 laboratories' measurements.", "HSE06": 3.77, "HISS": 4.29, "TASK": 3.57, "r²SCAN": 3.18}, {"member": "48% (from Si into amorphous SiO₂)", "note": "This stack's HSE06 barrier for holes from Si into amorphous SiO₂, as a mean over its interfaces, is 0.60 eV (13%) under the median of 4 laboratories' measurements.", "HSE06": 3.78, "HISS": 4.29, "TASK": 3.57, "r²SCAN": 3.19}, {"member": "100% (from Si into amorphous SiO₂)", "note": "This stack's HSE06 barrier for holes from Si into amorphous SiO₂, as a mean over its interfaces, is 0.61 eV (14%) under the median of 4 laboratories' measurements.", "HSE06": 3.77, "HISS": 4.28, "TASK": 3.56, "r²SCAN": 3.18}], "agreement": {"margin": 0.05, "HISS against HSE06": {"on_each_member's_sign": {"agree": 3, "disagree": 0}, "on_each_pair's_order": {"agree": 0, "disagree": 0, "too_close_to_tell": 3}, "mean_difference": 0.513, "mean_absolute_difference_as_percent_of_the_mean_size": 13.6, "mean_absolute_difference_in_changes_between_members_as_percent_of_their_mean_size": null}, "TASK against HSE06": {"on_each_member's_sign": {"agree": 3, "disagree": 0}, "on_each_pair's_order": {"agree": 0, "disagree": 0, "too_close_to_tell": 3}, "mean_difference": -0.207, "mean_absolute_difference_as_percent_of_the_mean_size": 5.5, "mean_absolute_difference_in_changes_between_members_as_percent_of_their_mean_size": null}, "r²SCAN against HSE06": {"on_each_member's_sign": {"agree": 3, "disagree": 0}, "on_each_pair's_order": {"agree": 0, "disagree": 0, "too_close_to_tell": 3}, "mean_difference": -0.59, "mean_absolute_difference_as_percent_of_the_mean_size": 15.6, "mean_absolute_difference_in_changes_between_members_as_percent_of_their_mean_size": null}}}, {"quantity": "the barrier for electrons at interface 4, in eV", "methods_and_checks": ["Plane-wave PAW DFT, with waves that fade out about a cutoff of 510 eV and end at 561, the one k-point (¼, ¼, ¼) and 0.01 eV of Gaussian smearing. The meta-GGA r²SCAN and the screened hybrid HSE06 each relaxed all the atoms, at a fixed lattice. A layer's band edges are calculated apart, in the same functional on a k-mesh, and lined up by the potential at its inner atoms. They are the bulk material's, and lack a thin layer's confinement, though a monolayer's are those of the lone sheet. A crystal's have r²SCAN's shift from spin–orbit coupling, which nothing else has, and a glass's lie in the tails of its bands. Against 36 measured valence offsets at insulators, HSE06 was 0.73 eV off on average (36% of their size), mostly too low. That missed our marks, but beat predicting no change between like cases. Against 21 measured barriers for electrons, counted from either edge of the channel, HSE06 was 0.62 eV off on average (19% of their size). That missed our marks, but beat predicting no change between like cases. Laboratories differ by over 1 eV on several of these pairs, and many samples have an interlayer that these stacks lack."], "members": [{"member": "0% (from Si into amorphous SiO₂)", "note": "This stack's HSE06 barrier for electrons from the valence edge of Si into amorphous SiO₂, as a mean over its interfaces, is 0.63 eV (15%) under the median of 2 laboratories' measurements.", "HSE06": 2.57, "HISS": 2.84, "TASK": 3.93, "r²SCAN": 2.42}, {"member": "48% (from Si into amorphous SiO₂)", "note": "This stack's HSE06 barrier for electrons from the valence edge of Si into amorphous SiO₂, as a mean over its interfaces, is 0.63 eV (15%) under the median of 2 laboratories' measurements.", "HSE06": 2.57, "HISS": 2.84, "TASK": 3.93, "r²SCAN": 2.42}, {"member": "100% (from Si into amorphous SiO₂)", "note": "This stack's HSE06 barrier for electrons from the valence edge of Si into amorphous SiO₂, as a mean over its interfaces, is 0.63 eV (15%) under the median of 2 laboratories' measurements.", "HSE06": 2.58, "HISS": 2.85, "TASK": 3.93, "r²SCAN": 2.43}], "agreement": {"margin": 0.05, "HISS against HSE06": {"on_each_member's_sign": {"agree": 3, "disagree": 0}, "on_each_pair's_order": {"agree": 0, "disagree": 0, "too_close_to_tell": 3}, "mean_difference": 0.27, "mean_absolute_difference_as_percent_of_the_mean_size": 10.5, "mean_absolute_difference_in_changes_between_members_as_percent_of_their_mean_size": null}, "TASK against HSE06": {"on_each_member's_sign": {"agree": 3, "disagree": 0}, "on_each_pair's_order": {"agree": 0, "disagree": 0, "too_close_to_tell": 3}, "mean_difference": 1.36, "mean_absolute_difference_as_percent_of_the_mean_size": 52.7, "mean_absolute_difference_in_changes_between_members_as_percent_of_their_mean_size": null}, "r²SCAN against HSE06": {"on_each_member's_sign": {"agree": 3, "disagree": 0}, "on_each_pair's_order": {"agree": 0, "disagree": 0, "too_close_to_tell": 3}, "mean_difference": -0.15, "mean_absolute_difference_as_percent_of_the_mean_size": 5.8, "mean_absolute_difference_in_changes_between_members_as_percent_of_their_mean_size": null}}}, {"quantity": "the barrier for holes at interface 2, in eV", "methods_and_checks": ["Plane-wave PAW DFT, with waves that fade out about a cutoff of 510 eV and end at 561, the one k-point (¼, ¼, ¼) and 0.01 eV of Gaussian smearing. The meta-GGA r²SCAN and the screened hybrid HSE06 each relaxed all the atoms, at a fixed lattice. A layer's band edges are calculated apart, in the same functional on a k-mesh, and lined up by the potential at its inner atoms. They are the bulk material's, and lack a thin layer's confinement, though a monolayer's are those of the lone sheet. A crystal's have r²SCAN's shift from spin–orbit coupling, which nothing else has, and a glass's lie in the tails of its bands. Against 36 measured valence offsets at insulators, HSE06 was 0.73 eV off on average (36% of their size), mostly too low. That missed our marks, but beat predicting no change between like cases. Against 21 measured barriers for electrons, counted from either edge of the channel, HSE06 was 0.62 eV off on average (19% of their size). That missed our marks, but beat predicting no change between like cases. Laboratories differ by over 1 eV on several of these pairs, and many samples have an interlayer that these stacks lack."], "members": [{"member": "0% (from amorphous SiO₂ into amorphous HfO₂)", "note": "This stack's HSE06 barrier for holes from amorphous HfO₂ into amorphous SiO₂, as a mean over its interfaces, is 0.54 eV (53%) under the median of 2 laboratories' measurements.", "HSE06": -0.31, "HISS": -0.39, "TASK": -0.33, "r²SCAN": -0.23}, {"member": "48% (from amorphous SiO₂ into amorphous Hf₀.₅Zr₀.₅O₂)", "HSE06": -0.37, "HISS": -0.45, "TASK": -0.39, "r²SCAN": -0.25}, {"member": "100% (from amorphous SiO₂ into amorphous ZrO₂)", "HSE06": -0.38, "HISS": -0.46, "TASK": -0.38, "r²SCAN": -0.24}], "agreement": {"margin": 0.05, "HISS against HSE06": {"on_each_member's_sign": {"agree": 3, "disagree": 0}, "on_each_pair's_order": {"agree": 2, "disagree": 0, "too_close_to_tell": 1}, "mean_difference": -0.08, "mean_absolute_difference_as_percent_of_the_mean_size": 22.6, "mean_absolute_difference_in_changes_between_members_as_percent_of_their_mean_size": null}, "TASK against HSE06": {"on_each_member's_sign": {"agree": 3, "disagree": 0}, "on_each_pair's_order": {"agree": 1, "disagree": 0, "too_close_to_tell": 2}, "mean_difference": -0.0133, "mean_absolute_difference_as_percent_of_the_mean_size": 3.8, "mean_absolute_difference_in_changes_between_members_as_percent_of_their_mean_size": null}, "r²SCAN against HSE06": {"on_each_member's_sign": {"agree": 3, "disagree": 0}, "on_each_pair's_order": {"agree": 0, "disagree": 0, "too_close_to_tell": 3}, "mean_difference": 0.113, "mean_absolute_difference_as_percent_of_the_mean_size": 32.1, "mean_absolute_difference_in_changes_between_members_as_percent_of_their_mean_size": null}}}, {"quantity": "the barrier for electrons at interface 2, in eV", "methods_and_checks": ["Plane-wave PAW DFT, with waves that fade out about a cutoff of 510 eV and end at 561, the one k-point (¼, ¼, ¼) and 0.01 eV of Gaussian smearing. The meta-GGA r²SCAN and the screened hybrid HSE06 each relaxed all the atoms, at a fixed lattice. A layer's band edges are calculated apart, in the same functional on a k-mesh, and lined up by the potential at its inner atoms. They are the bulk material's, and lack a thin layer's confinement, though a monolayer's are those of the lone sheet. A crystal's have r²SCAN's shift from spin–orbit coupling, which nothing else has, and a glass's lie in the tails of its bands. Against 36 measured valence offsets at insulators, HSE06 was 0.73 eV off on average (36% of their size), mostly too low. That missed our marks, but beat predicting no change between like cases. Against 21 measured barriers for electrons, counted from either edge of the channel, HSE06 was 0.62 eV off on average (19% of their size). That missed our marks, but beat predicting no change between like cases. Laboratories differ by over 1 eV on several of these pairs, and many samples have an interlayer that these stacks lack."], "members": [{"member": "0% (from amorphous SiO₂ into amorphous HfO₂)", "HSE06": -1.61, "HISS": -1.79, "TASK": -2.85, "r²SCAN": -1.69}, {"member": "48% (from amorphous SiO₂ into amorphous Hf₀.₅Zr₀.₅O₂)", "HSE06": -1.79, "HISS": -1.98, "TASK": -3.12, "r²SCAN": -1.89}, {"member": "100% (from amorphous SiO₂ into amorphous ZrO₂)", "HSE06": -2.03, "HISS": -2.22, "TASK": -3.44, "r²SCAN": -2.13}], "agreement": {"margin": 0.05, "HISS against HSE06": {"on_each_member's_sign": {"agree": 3, "disagree": 0}, "on_each_pair's_order": {"agree": 3, "disagree": 0}, "mean_difference": -0.187, "mean_absolute_difference_as_percent_of_the_mean_size": 10.3, "mean_absolute_difference_in_changes_between_members_as_percent_of_their_mean_size": 2.4}, "TASK against HSE06": {"on_each_member's_sign": {"agree": 3, "disagree": 0}, "on_each_pair's_order": {"agree": 3, "disagree": 0}, "mean_difference": -1.33, "mean_absolute_difference_as_percent_of_the_mean_size": 73.3, "mean_absolute_difference_in_changes_between_members_as_percent_of_their_mean_size": 40.5}, "r²SCAN against HSE06": {"on_each_member's_sign": {"agree": 3, "disagree": 0}, "on_each_pair's_order": {"agree": 3, "disagree": 0}, "mean_difference": -0.0933, "mean_absolute_difference_as_percent_of_the_mean_size": 5.2, "mean_absolute_difference_in_changes_between_members_as_percent_of_their_mean_size": 4.8}}}, {"quantity": "the barrier for holes at interface 3, in eV", "methods_and_checks": ["Plane-wave PAW DFT, with waves that fade out about a cutoff of 510 eV and end at 561, the one k-point (¼, ¼, ¼) and 0.01 eV of Gaussian smearing. The meta-GGA r²SCAN and the screened hybrid HSE06 each relaxed all the atoms, at a fixed lattice. A layer's band edges are calculated apart, in the same functional on a k-mesh, and lined up by the potential at its inner atoms. They are the bulk material's, and lack a thin layer's confinement, though a monolayer's are those of the lone sheet. A crystal's have r²SCAN's shift from spin–orbit coupling, which nothing else has, and a glass's lie in the tails of its bands. Against 36 measured valence offsets at insulators, HSE06 was 0.73 eV off on average (36% of their size), mostly too low. That missed our marks, but beat predicting no change between like cases. Against 21 measured barriers for electrons, counted from either edge of the channel, HSE06 was 0.62 eV off on average (19% of their size). That missed our marks, but beat predicting no change between like cases. Laboratories differ by over 1 eV on several of these pairs, and many samples have an interlayer that these stacks lack."], "members": [{"member": "0% (from amorphous SiO₂ into amorphous HfO₂)", "note": "This stack's HSE06 barrier for holes from amorphous HfO₂ into amorphous SiO₂, as a mean over its interfaces, is 0.54 eV (53%) under the median of 2 laboratories' measurements.", "HSE06": -0.64, "HISS": -0.75, "TASK": -0.66, "r²SCAN": -0.55}, {"member": "48% (from amorphous SiO₂ into amorphous Hf₀.₅Zr₀.₅O₂)", "HSE06": -0.57, "HISS": -0.68, "TASK": -0.58, "r²SCAN": -0.47}, {"member": "100% (from amorphous SiO₂ into amorphous ZrO₂)", "HSE06": -0.55, "HISS": -0.66, "TASK": -0.55, "r²SCAN": -0.43}], "agreement": {"margin": 0.05, "HISS against HSE06": {"on_each_member's_sign": {"agree": 3, "disagree": 0}, "on_each_pair's_order": {"agree": 2, "disagree": 0, "too_close_to_tell": 1}, "mean_difference": -0.11, "mean_absolute_difference_as_percent_of_the_mean_size": 18.8, "mean_absolute_difference_in_changes_between_members_as_percent_of_their_mean_size": 0.0}, "TASK against HSE06": {"on_each_member's_sign": {"agree": 3, "disagree": 0}, "on_each_pair's_order": {"agree": 2, "disagree": 0, "too_close_to_tell": 1}, "mean_difference": -0.01, "mean_absolute_difference_as_percent_of_the_mean_size": 1.7, "mean_absolute_difference_in_changes_between_members_as_percent_of_their_mean_size": 22.2}, "r²SCAN against HSE06": {"on_each_member's_sign": {"agree": 3, "disagree": 0}, "on_each_pair's_order": {"agree": 2, "disagree": 0, "too_close_to_tell": 1}, "mean_difference": 0.103, "mean_absolute_difference_as_percent_of_the_mean_size": 17.6, "mean_absolute_difference_in_changes_between_members_as_percent_of_their_mean_size": 33.3}}}, {"quantity": "the barrier for electrons at interface 3, in eV", "methods_and_checks": ["Plane-wave PAW DFT, with waves that fade out about a cutoff of 510 eV and end at 561, the one k-point (¼, ¼, ¼) and 0.01 eV of Gaussian smearing. The meta-GGA r²SCAN and the screened hybrid HSE06 each relaxed all the atoms, at a fixed lattice. A layer's band edges are calculated apart, in the same functional on a k-mesh, and lined up by the potential at its inner atoms. They are the bulk material's, and lack a thin layer's confinement, though a monolayer's are those of the lone sheet. A crystal's have r²SCAN's shift from spin–orbit coupling, which nothing else has, and a glass's lie in the tails of its bands. Against 36 measured valence offsets at insulators, HSE06 was 0.73 eV off on average (36% of their size), mostly too low. That missed our marks, but beat predicting no change between like cases. Against 21 measured barriers for electrons, counted from either edge of the channel, HSE06 was 0.62 eV off on average (19% of their size). That missed our marks, but beat predicting no change between like cases. Laboratories differ by over 1 eV on several of these pairs, and many samples have an interlayer that these stacks lack."], "members": [{"member": "0% (from amorphous SiO₂ into amorphous HfO₂)", "HSE06": -1.28, "HISS": -1.44, "TASK": -2.52, "r²SCAN": -1.37}, {"member": "48% (from amorphous SiO₂ into amorphous Hf₀.₅Zr₀.₅O₂)", "HSE06": -1.59, "HISS": -1.76, "TASK": -2.92, "r²SCAN": -1.67}, {"member": "100% (from amorphous SiO₂ into amorphous ZrO₂)", "HSE06": -1.86, "HISS": -2.03, "TASK": -3.27, "r²SCAN": -1.94}], "agreement": {"margin": 0.05, "HISS against HSE06": {"on_each_member's_sign": {"agree": 3, "disagree": 0}, "on_each_pair's_order": {"agree": 3, "disagree": 0}, "mean_difference": -0.167, "mean_absolute_difference_as_percent_of_the_mean_size": 10.6, "mean_absolute_difference_in_changes_between_members_as_percent_of_their_mean_size": 1.7}, "TASK against HSE06": {"on_each_member's_sign": {"agree": 3, "disagree": 0}, "on_each_pair's_order": {"agree": 3, "disagree": 0}, "mean_difference": -1.33, "mean_absolute_difference_as_percent_of_the_mean_size": 84.1, "mean_absolute_difference_in_changes_between_members_as_percent_of_their_mean_size": 29.3}, "r²SCAN against HSE06": {"on_each_member's_sign": {"agree": 3, "disagree": 0}, "on_each_pair's_order": {"agree": 3, "disagree": 0}, "mean_difference": -0.0833, "mean_absolute_difference_as_percent_of_the_mean_size": 5.3, "mean_absolute_difference_in_changes_between_members_as_percent_of_their_mean_size": 1.7}}}]}